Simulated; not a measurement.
{"material": "amorphous Si₀.₉Al₀.₁O₁.₁₉N₀.₅₁ on GaN", "family": "amorphous insulators on GaN and silicon carbide", "design": {"channel": "GaN", "host": "Si", "guest": "Al", "share": 0.1, "nitrogen": 0.3}, "what": "one periodic stack of amorphous Si₀.₉Al₀.₁O₁.₁₉N₀.₅₁ and GaN(0001), with two interfaces", "formula": "Al5Ga120H18N147O62Si43", "method": "Quenched from the melt with the learned potential PET-MAD, and partly relaxed in r²SCAN with the channel's inner planes held. The barriers use this stack's line-up, HSE06 edges for the channel, and dielectric-dependent PBE0 edges for the vibrating glass. The channel is two mirrored halves, whose backs are capped with hydrogen and face each other across a gap.", "check_against_measurements": {"summary": "Barriers for holes were compared with 18 photoemission values from three groups, mostly of simple oxides on GaN. A change of insulator within one group's values was 0.63 eV off, against 1.03 eV for predicting no change, but among the metal oxides alone it was hardly better than predicting no change. Barriers for electrons failed the same check (1.6 eV off, no better than no change), and oxynitrides, the interface's own dipole and the other properties are unchecked.", "properties": {"barrier for holes": {"bar": "missed, with an error in a change of 0.63 eV, where 0.5 was allowed and predicting no change gives 1.03", "least_change_taken_as_resolved": "0.65 eV"}}, "failed": {"barrier for electrons": "an error in a change of 1.63 eV, against a bar of 0.50 and 1.60 for predicting no change"}}, "known_limit": "Against 12 measured cases on GaN and SiC, ten of this method's conduction edges were within about 0.8 eV, as often high as low. MgO's was about 3 eV too low, and that of an oxide of Al and Ti 1.5 eV too high. So a change in the barrier for electrons between insulators was no better than predicting none.", "caveats": ["By our own rule, a cell is partly crystallised if its cations' strongest Bragg peak is over half a perfect crystal's. Glassy ones have 0.15 to 0.4 of it, and some lie between.", "The hybrid's gaps of these glasses can miss those of real films by about 2 eV either way. Silica's is 9.9 eV against a measured 8.9 (Afanas'ev and Stesmans, 2000), and MgO's barriers on GaN are 2.3 eV for holes and 0.1 for electrons, against a measured 1.2 and 2.8 (Supardan and colleagues, 2019)."], "against_photoemission": "This very pair wasn't compared. In the check's SiO₂ on GaN, the barrier for holes is within 0.1 eV of the median of 2 series of measurements (whose values span 1.2 eV). Nitrogen moves the valence edge, and this design may miss by another amount.", "quench_ps": 13.8, "partly_crystallised": false, "strongest_bragg_peak_of_the_cations": 0.155, "barriers_ev": {"electrons": 3.027, "holes": 0.931}, "r2scan_gap_at_one_k_point_ev": 0.788, "largest_force_left_ev_angstrom": 0.549, "structure_from_learned_potential": {"lattice_angstrom": [[9.567, 5.524, 0.0], [-9.567, 5.524, 0.0], [0.0, 0.0, 46.835]], "sites_fractional": [["Ga", 0.0041, 0.497, 0.6044], ["Ga", 0.1646, 0.8348, 0.5965], ["Ga", 0.0021, 0.0001, 0.598], ["Ga", 0.1629, 0.3287, 0.5992], ["Ga", 0.336, 0.6675, 0.5927], ["Ga", 0.3348, 0.1658, 0.5988], ["Ga", 0.5069, 0.5009, 0.6026], ["Ga", 0.6735, 0.8348, 0.5987], ["Ga", 0.4972, 0.9971, 0.5981], ["Ga", 0.6497, 0.3161, 0.6002], ["Ga", 0.8331, 0.6679, 0.6001], ["Ga", 0.8352, 0.1688, 0.5978], ["N", 0.1651, 0.6639, 0.5866], ["N", 0.334, 0.0003, 0.5845], ["N", 0.1685, 0.1644, 0.5851], ["N", 0.336, 0.4979, 0.588], ["N", 0.505, 0.8326, 0.5842], ["N", 0.4965, 0.3352, 0.5853], ["N", 0.6656, 0.6645, 0.5857], ["N", 0.8378, 0.0028, 0.585], ["N", 0.6637, 0.1608, 0.5848], ["N", 0.8293, 0.4926, 0.5904], ["N", 0.9986, 0.8326, 0.5843], ["N", 0.0022, 0.3368, 0.5852], ["Ga", 0.1643, 0.6653, 0.5433], ["Ga", 0.334, 0.0008, 0.543], ["Ga", 0.1667, 0.1658, 0.5434], ["Ga", 0.3343, 0.4977, 0.5438], ["Ga", 0.5025, 0.8349, 0.5424], ["Ga", 0.4999, 0.3341, 0.5437], ["Ga", 0.6662, 0.6658, 0.544], ["Ga", 0.8342, 0.0006, 0.5433], ["Ga", 0.6664, 0.1664, 0.5433], ["Ga", 0.8329, 0.4987, 0.5454], ["Ga", 0.9991, 0.8335, 0.543], ["Ga", 0.0004, 0.3345, 0.5439], ["N", 0.0, 0.5, 0.53], ["N", 0.1667, 0.8333, 0.53], ["N", 0.0, 0.0, 0.53], ["N", 0.1667, 0.3333, 0.53], ["N", 0.3333, 0.6667, 0.53], ["N", 0.3333, 0.1667, 0.53], ["N", 0.5, 0.5, 0.53], ["N", 0.6667, 0.8333, 0.53], ["N", 0.5, 0.0, 0.53], ["N", 0.6667, 0.3333, 0.53], ["N", 0.8333, 0.6667, 0.53], ["N", 0.8333, 0.1667, 0.53], ["Ga", 0.0, 0.5, 0.4882], ["Ga", 0.1667, 0.8333, 0.4882], ["Ga", 0.0, 0.0, 0.4882], ["Ga", 0.1667, 0.3333, 0.4882], ["Ga", 0.3333, 0.6667, 0.4882], ["Ga", 0.3333, 0.1667, 0.4882], ["Ga", 0.5, 0.5, 0.4882], ["Ga", 0.6667, 0.8333, 0.4882], ["Ga", 0.5, 0.0, 0.4882], ["Ga", 0.6667, 0.3333, 0.4882], ["Ga", 0.8333, 0.6667, 0.4882], ["Ga", 0.8333, 0.1667, 0.4882], ["N", 0.1667, 0.6667, 0.4745], ["N", 0.3333, 1.0, 0.4745], ["N", 0.1667, 0.1667, 0.4745], ["N", 0.3333, 0.5, 0.4745], ["N", 0.5, 0.8333, 0.4745], ["N", 0.5, 0.3333, 0.4745], ["N", 0.6667, 0.6667, 0.4745], ["N", 0.8333, 1.0, 0.4745], ["N", 0.6667, 0.1667, 0.4745], ["N", 0.8333, 0.5, 0.4745], ["N", 0.0, 0.8333, 0.4745], ["N", 1.0, 0.3333, 0.4745], ["Ga", 0.1667, 0.6667, 0.4327], ["Ga", 0.3333, 1.0, 0.4327], ["Ga", 0.1667, 0.1667, 0.4327], ["Ga", 0.3333, 0.5, 0.4327], ["Ga", 0.5, 0.8333, 0.4327], ["Ga", 0.5, 0.3333, 0.4327], ["Ga", 0.6667, 0.6667, 0.4327], ["Ga", 0.8333, 1.0, 0.4327], ["Ga", 0.6667, 0.1667, 0.4327], ["Ga", 0.8333, 0.5, 0.4327], ["Ga", 0.0, 0.8333, 0.4327], ["Ga", 1.0, 0.3333, 0.4327], ["N", 0.0, 0.5, 0.419], ["N", 0.1667, 0.8333, 0.419], ["N", 0.0, 0.0, 0.419], ["N", 0.1667, 0.3333, 0.419], ["N", 0.3333, 0.6667, 0.419], ["N", 0.3333, 0.1667, 0.419], ["N", 0.5, 0.5, 0.419], ["N", 0.6667, 0.8333, 0.419], ["N", 0.5, 0.0, 0.419], ["N", 0.6667, 0.3333, 0.419], ["N", 0.8333, 0.6667, 0.419], ["N", 0.8333, 0.1667, 0.419], ["Ga", 0.0, 0.5, 0.3773], ["Ga", 0.1667, 0.8333, 0.3773], ["Ga", 0.0, 0.0, 0.3773], ["Ga", 0.1667, 0.3333, 0.3773], ["Ga", 0.3333, 0.6667, 0.3773], ["Ga", 0.3333, 0.1667, 0.3773], ["Ga", 0.5, 0.5, 0.3773], ["Ga", 0.6667, 0.8333, 0.3773], ["Ga", 0.5, 0.0, 0.3773], ["Ga", 0.6667, 0.3333, 0.3773], ["Ga", 0.8333, 0.6667, 0.3773], ["Ga", 0.8333, 0.1667, 0.3773], ["N", 0.1667, 0.6667, 0.3636], ["N", 0.3333, 1.0, 0.3636], ["N", 0.1667, 0.1667, 0.3636], ["N", 0.3333, 0.5, 0.3636], ["N", 0.5, 0.8333, 0.3636], ["N", 0.5, 0.3333, 0.3636], ["N", 0.6667, 0.6667, 0.3636], ["N", 0.8333, 1.0, 0.3636], ["N", 0.6667, 0.1667, 0.3636], ["N", 0.8333, 0.5, 0.3636], ["N", 0.0, 0.8333, 0.3636], ["N", 1.0, 0.3333, 0.3636], ["H", 0.3333, 1.0, 0.3418], ["H", 0.1667, 0.1667, 0.3418], ["H", 0.3333, 0.5, 0.3418], ["H", 0.5, 0.8333, 0.3418], ["H", 0.6667, 0.6667, 0.3418], ["H", 0.6667, 0.1667, 0.3418], ["H", 0.8333, 0.5, 0.3418], ["H", 0.0, 0.8333, 0.3418], ["H", 1.0, 0.3333, 0.3418], ["Ga", 0.0061, 0.5075, 0.9981], ["Ga", 0.1775, 0.84, 0.0009], ["Ga", 0.0018, 0.0119, 0.0015], ["Ga", 0.1682, 0.3324, 0.006], ["Ga", 0.34, 0.6693, 0.0043], ["Ga", 0.3313, 0.166, 0.0011], ["Ga", 0.5153, 0.5163, 0.9985], ["Ga", 0.6793, 0.8457, 0.9993], ["Ga", 0.5031, 0.0082, 0.0009], ["Ga", 0.6702, 0.3366, 0.0069], ["Ga", 0.8439, 0.6762, 0.9996], ["Ga", 0.8359, 0.1706, 0.9994], ["N", 0.169, 0.6669, 0.0143], ["N", 0.338, 0.0052, 0.0154], ["N", 0.1729, 0.1713, 0.0162], ["N", 0.3395, 0.5, 0.0138], ["N", 0.5065, 0.8403, 0.0125], ["N", 0.5026, 0.3395, 0.0115], ["N", 0.6797, 0.6775, 0.014], ["N", 0.8368, 0.0094, 0.0157], ["N", 0.6723, 0.1716, 0.0147], ["N", 0.8401, 0.5047, 0.0125], ["N", 0.0099, 0.8437, 0.0123], ["N", 0.0035, 0.3406, 0.0118], ["Ga", 0.1661, 0.6665, 0.0561], ["Ga", 0.3337, 0.0001, 0.0564], ["Ga", 0.1671, 0.1658, 0.0573], ["Ga", 0.3351, 0.5002, 0.0565], ["Ga", 0.5025, 0.8354, 0.0555], ["Ga", 0.4986, 0.3342, 0.0557], ["Ga", 0.6688, 0.6687, 0.0555], ["Ga", 0.8333, 0.0005, 0.0563], ["Ga", 0.6675, 0.1657, 0.0566], ["Ga", 0.8359, 0.5025, 0.0561], ["Ga", 0.0015, 0.8351, 0.0551], ["Ga", 0.9988, 0.334, 0.0557], ["N", 0.0, 0.5, 0.0691], ["N", 0.1667, 0.8333, 0.0691], ["N", 0.0, 0.0, 0.0691], ["N", 0.1667, 0.3333, 0.0691], ["N", 0.3333, 0.6667, 0.0691], ["N", 0.3333, 0.1667, 0.0691], ["N", 0.5, 0.5, 0.0691], ["N", 0.6667, 0.8333, 0.0691], ["N", 0.5, 0.0, 0.0691], ["N", 0.6667, 0.3333, 0.0691], ["N", 0.8333, 0.6667, 0.0691], ["N", 0.8333, 0.1667, 0.0691], ["Ga", 0.0, 0.5, 0.1109], ["Ga", 0.1667, 0.8333, 0.1109], ["Ga", 0.0, 0.0, 0.1109], ["Ga", 0.1667, 0.3333, 0.1109], ["Ga", 0.3333, 0.6667, 0.1109], ["Ga", 0.3333, 0.1667, 0.1109], ["Ga", 0.5, 0.5, 0.1109], ["Ga", 0.6667, 0.8333, 0.1109], ["Ga", 0.5, 0.0, 0.1109], ["Ga", 0.6667, 0.3333, 0.1109], ["Ga", 0.8333, 0.6667, 0.1109], ["Ga", 0.8333, 0.1667, 0.1109], ["N", 0.1667, 0.6667, 0.1246], ["N", 0.3333, 1.0, 0.1246], ["N", 0.1667, 0.1667, 0.1246], ["N", 0.3333, 0.5, 0.1246], ["N", 0.5, 0.8333, 0.1246], ["N", 0.5, 0.3333, 0.1246], ["N", 0.6667, 0.6667, 0.1246], ["N", 0.8333, 1.0, 0.1246], ["N", 0.6667, 0.1667, 0.1246], ["N", 0.8333, 0.5, 0.1246], ["N", 0.0, 0.8333, 0.1246], ["N", 1.0, 0.3333, 0.1246], ["Ga", 0.1667, 0.6667, 0.1664], ["Ga", 0.3333, 1.0, 0.1664], ["Ga", 0.1667, 0.1667, 0.1664], ["Ga", 0.3333, 0.5, 0.1664], ["Ga", 0.5, 0.8333, 0.1664], ["Ga", 0.5, 0.3333, 0.1664], ["Ga", 0.6667, 0.6667, 0.1664], ["Ga", 0.8333, 1.0, 0.1664], ["Ga", 0.6667, 0.1667, 0.1664], ["Ga", 0.8333, 0.5, 0.1664], ["Ga", 0.0, 0.8333, 0.1664], ["Ga", 1.0, 0.3333, 0.1664], ["N", 0.0, 0.5, 0.18], ["N", 0.1667, 0.8333, 0.18], ["N", 0.0, 0.0, 0.18], ["N", 0.1667, 0.3333, 0.18], ["N", 0.3333, 0.6667, 0.18], ["N", 0.3333, 0.1667, 0.18], ["N", 0.5, 0.5, 0.18], ["N", 0.6667, 0.8333, 0.18], ["N", 0.5, 0.0, 0.18], ["N", 0.6667, 0.3333, 0.18], ["N", 0.8333, 0.6667, 0.18], ["N", 0.8333, 0.1667, 0.18], ["Ga", 0.0, 0.5, 0.2218], ["Ga", 0.1667, 0.8333, 0.2218], ["Ga", 0.0, 0.0, 0.2218], ["Ga", 0.1667, 0.3333, 0.2218], ["Ga", 0.3333, 0.6667, 0.2218], ["Ga", 0.3333, 0.1667, 0.2218], ["Ga", 0.5, 0.5, 0.2218], ["Ga", 0.6667, 0.8333, 0.2218], ["Ga", 0.5, 0.0, 0.2218], ["Ga", 0.6667, 0.3333, 0.2218], ["Ga", 0.8333, 0.6667, 0.2218], ["Ga", 0.8333, 0.1667, 0.2218], ["N", 0.1667, 0.6667, 0.2355], ["N", 0.3333, 1.0, 0.2355], ["N", 0.1667, 0.1667, 0.2355], ["N", 0.3333, 0.5, 0.2355], ["N", 0.5, 0.8333, 0.2355], ["N", 0.5, 0.3333, 0.2355], ["N", 0.6667, 0.6667, 0.2355], ["N", 0.8333, 1.0, 0.2355], ["N", 0.6667, 0.1667, 0.2355], ["N", 0.8333, 0.5, 0.2355], ["N", 0.0, 0.8333, 0.2355], ["N", 1.0, 0.3333, 0.2355], ["H", 0.3333, 1.0, 0.2573], ["H", 0.1667, 0.1667, 0.2573], ["H", 0.3333, 0.5, 0.2573], ["H", 0.5, 0.8333, 0.2573], ["H", 0.6667, 0.6667, 0.2573], ["H", 0.6667, 0.1667, 0.2573], ["H", 0.8333, 0.5, 0.2573], ["H", 0.0, 0.8333, 0.2573], ["H", 1.0, 0.3333, 0.2573], ["O", 0.0216, 0.8058, 0.789], ["O", 0.6816, 0.171, 0.8805], ["O", 0.9917, 0.0091, 0.6421], ["Si", 0.0508, 0.8188, 0.878], ["Si", 0.3359, 0.9739, 0.7369], ["O", 0.2831, 0.4263, 0.9316], ["O", 0.0111, 0.7642, 0.846], ["O", 0.7178, 0.6235, 0.8423], ["N", 0.5371, 0.5838, 0.961], ["N", 0.4733, 0.1679, 0.9129], ["Si", 0.8551, 0.0462, 0.9473], ["Si", 0.3828, 0.603, 0.6927], ["O", 0.853, 0.7336, 0.6364], ["O", 0.3216, 0.0844, 0.7569], ["Si", 0.4475, 0.6536, 0.7805], ["Si", 0.8806, 0.7424, 0.7687], ["Si", 0.0897, 0.7696, 0.8156], ["N", 0.2873, 0.5145, 0.7691], ["Si", 0.6972, 0.8282, 0.743], ["N", 0.4773, 0.211, 0.8067], ["O", 0.0368, 0.3111, 0.7383], ["O", 0.7699, 0.7371, 0.9206], ["O", 0.8202, 0.1616, 0.9603], ["O", 0.8161, 0.1917, 0.6355], ["Si", 0.358, 0.5968, 0.8412], ["Si", 0.6715, 0.4573, 0.8427], ["Si", 0.415, 0.0644, 0.8281], ["N", 0.8079, 0.4243, 0.8425], ["O", 0.9875, 0.3593, 0.8407], ["O", 0.7835, 0.3913, 0.7282], ["Si", 0.7903, 0.6967, 0.7068], ["Si", 0.6055, 0.4781, 0.7847], ["Si", 0.1074, 0.5726, 0.6747], ["O", 0.1332, 0.287, 0.6369], ["Si", 0.8404, 0.8561, 0.6515], ["Si", 0.914, 0.7549, 0.933], ["O", 0.512, 0.0743, 0.964], ["Si", 0.418, 0.112, 0.9451], ["O", 0.7684, 0.3492, 0.6701], ["O", 0.7622, 0.8654, 0.8709], ["O", 0.4347, 0.7238, 0.7167], ["Al", 0.9263, 0.229, 0.7724], ["O", 0.1803, 0.8636, 0.6347], ["O", 0.5727, 0.9486, 0.6802], ["Si", 0.9083, 0.0026, 0.8805], ["O", 0.3648, 0.018, 0.6732], ["O", 0.7243, 0.9597, 0.7247], ["Si", 0.5473, 0.4606, 0.6748], ["N", 0.0256, 0.4758, 0.6451], ["O", 0.5073, 0.7019, 0.9203], ["O", 0.0101, 0.9351, 0.8843], ["N", 0.5511, 0.3665, 0.8159], ["O", 0.1484, 0.365, 0.8838], ["O", 0.2858, 0.2692, 0.7864], ["O", 0.5054, 0.9794, 0.832], ["Si", 0.464, 0.2646, 0.8837], ["O", 0.5076, 0.6405, 0.857], ["O", 0.9669, 0.6921, 0.9054], ["N", 0.5726, 0.8122, 0.7679], ["Si", 0.4181, 0.1689, 0.6577], ["Si", 0.0518, 0.6958, 0.7246], ["O", 0.8815, 0.4075, 0.8998], ["Si", 0.6708, 0.7413, 0.8477], ["N", 0.1338, 0.1944, 0.6909], ["Si", 0.1313, 0.0737, 0.9444], ["O", 0.8453, 0.8323, 0.6858], ["O", 0.4459, 0.4987, 0.6937], ["N", 0.2913, 0.1273, 0.9608], ["Si", 0.7243, 0.909, 0.7897], ["O", 0.5233, 0.3599, 0.7602], ["Si", 0.396, 0.2249, 0.7756], ["N", 0.7128, 0.5397, 0.6903], ["O", 0.237, 0.8254, 0.9641], ["N", 0.8216, 0.8572, 0.7693], ["O", 0.2409, 0.7301, 0.6717], ["O", 0.053, 0.9052, 0.9381], ["O", 0.8764, 0.662, 0.9612], ["O", 0.5129, 0.1871, 0.6296], ["Si", 0.808, 0.4581, 0.6963], ["N", 0.2071, 0.8309, 0.7273], ["O", 0.9949, 0.137, 0.8586], ["Si", 0.7604, 0.3433, 0.8758], ["Si", 0.8878, 0.3164, 0.6574], ["Si", 0.0939, 0.3091, 0.8508], ["Al", 0.8595, 0.4747, 0.7598], ["Si", 0.2381, 0.3226, 0.9041], ["N", 0.7808, 0.5675, 0.7797], ["N", 0.914, 0.7193, 0.7331], ["O", 0.7899, 0.0746, 0.7861], ["N", 0.6941, 0.8604, 0.6392], ["O", 0.4848, 0.2924, 0.6805], ["N", 0.7247, 0.8821, 0.9597], ["Si", 0.2968, 0.7804, 0.8882], ["Si", 0.5498, 0.8459, 0.6549], ["O", 0.8753, 0.0465, 0.9122], ["N", 0.2669, 0.8924, 0.8183], ["N", 0.988, 0.5878, 0.6952], ["N", 0.4235, 0.1216, 0.8623], ["O", 0.9372, 0.2768, 0.6869], ["Si", 0.5135, 0.0752, 0.8866], ["Si", 0.2081, 0.6831, 0.9494], ["O", 0.5354, 0.5746, 0.7904], ["O", 0.2745, 0.1583, 0.6427], ["N", 0.6305, 0.391, 0.8774], ["O", 0.4919, 0.0114, 0.7341], ["Si", 0.9362, 0.4422, 0.8199], ["Al", 0.1616, 0.5026, 0.7414], ["Si", 0.132, 0.1661, 0.6562], ["O", 0.0476, 0.5763, 0.7495], ["O", 0.4525, 0.9148, 0.8966], ["Si", 0.3015, 0.8744, 0.6544], ["O", 0.3198, 0.638, 0.963], ["N", 0.0144, 0.0903, 0.9646], ["O", 0.8863, 0.3685, 0.7869], ["Al", 0.0103, 0.5515, 0.9153], ["O", 0.0461, 0.5496, 0.9561], ["O", 0.2096, 0.8649, 0.8846], ["Si", 0.3696, 0.819, 0.8274], ["Si", 0.6469, 0.7342, 0.9402], ["Si", 0.2296, 0.3758, 0.7938], ["O", 0.3714, 0.3385, 0.8869], ["O", 0.055, 0.6055, 0.8136], ["Si", 0.0781, 0.2992, 0.7019], ["O", 0.4388, 0.6797, 0.6614], ["O", 0.5405, 0.4853, 0.6409], ["O", 0.4385, 0.8852, 0.6347], ["O", 0.6978, 0.8427, 0.821], ["N", 0.3972, 0.6993, 0.8113], ["Al", 0.551, 0.913, 0.716], ["O", 0.6648, 0.689, 0.7263], ["N", 0.1934, 0.4984, 0.6994], ["N", 0.3038, 0.7067, 0.8575], ["Si", 0.4036, 0.5767, 0.9419], ["N", 0.2047, 0.6611, 0.9141], ["O", 0.1608, 0.1645, 0.9155], ["O", 0.0641, 0.2719, 0.7948], ["N", 0.2512, 0.4207, 0.8316]]}, "structure_after_r2scan": {"lattice_angstrom": [[9.567, 5.524, 0.0], [-9.567, 5.524, 0.0], [0.0, 0.0, 46.835]], "sites_fractional": [["Ga", 0.0018, 0.4947, 0.6044], ["Ga", 0.1622, 0.8329, 0.5963], ["Ga", 0.9999, 0.9983, 0.5985], ["Ga", 0.1609, 0.3271, 0.5991], ["Ga", 0.3351, 0.6683, 0.5942], ["Ga", 0.3337, 0.1641, 0.5993], ["Ga", 0.5043, 0.4992, 0.6024], ["Ga", 0.6703, 0.8337, 0.5989], ["Ga", 0.4939, 0.9964, 0.5986], ["Ga", 0.6474, 0.315, 0.6003], ["Ga", 0.8303, 0.6669, 0.5997], ["Ga", 0.8326, 0.167, 0.5975], ["N", 0.1632, 0.6622, 0.5864], ["N", 0.3315, 0.9985, 0.5842], ["N", 0.1667, 0.1626, 0.5851], ["N", 0.3339, 0.4979, 0.5879], ["N", 0.5033, 0.8328, 0.5841], ["N", 0.4948, 0.334, 0.585], ["N", 0.6627, 0.6636, 0.5854], ["N", 0.8359, 0.0012, 0.5849], ["N", 0.6607, 0.1598, 0.5846], ["N", 0.8272, 0.4918, 0.5901], ["N", 0.9968, 0.8318, 0.584], ["N", 0.0001, 0.3351, 0.5849], ["Ga", 0.1644, 0.665, 0.5436], ["Ga", 0.3338, 0.0009, 0.5431], ["Ga", 0.1667, 0.1656, 0.5437], ["Ga", 0.3342, 0.4982, 0.5442], ["Ga", 0.5021, 0.8347, 0.5427], ["Ga", 0.4995, 0.3339, 0.5438], ["Ga", 0.6657, 0.6658, 0.5441], ["Ga", 0.834, 0.0004, 0.5435], ["Ga", 0.6658, 0.1661, 0.5434], ["Ga", 0.8325, 0.4983, 0.5457], ["Ga", 0.999, 0.8335, 0.5431], ["Ga", 0.0002, 0.3343, 0.5439], ["N", 0.0, 0.5, 0.53], ["N", 0.1667, 0.8333, 0.53], ["N", 0.0, 0.0, 0.53], ["N", 0.1667, 0.3333, 0.53], ["N", 0.3333, 0.6667, 0.53], ["N", 0.3333, 0.1667, 0.53], ["N", 0.5, 0.5, 0.53], ["N", 0.6667, 0.8333, 0.53], ["N", 0.5, 0.0, 0.53], ["N", 0.6667, 0.3333, 0.53], ["N", 0.8333, 0.6667, 0.53], ["N", 0.8333, 0.1667, 0.53], ["Ga", 0.0, 0.5, 0.4882], ["Ga", 0.1667, 0.8333, 0.4882], ["Ga", 0.0, 0.0, 0.4882], ["Ga", 0.1667, 0.3333, 0.4882], ["Ga", 0.3333, 0.6667, 0.4882], ["Ga", 0.3333, 0.1667, 0.4882], ["Ga", 0.5, 0.5, 0.4882], ["Ga", 0.6667, 0.8333, 0.4882], ["Ga", 0.5, 0.0, 0.4882], ["Ga", 0.6667, 0.3333, 0.4882], ["Ga", 0.8333, 0.6667, 0.4882], ["Ga", 0.8333, 0.1667, 0.4882], ["N", 0.1667, 0.6667, 0.4745], ["N", 0.3333, 1.0, 0.4745], ["N", 0.1667, 0.1667, 0.4745], ["N", 0.3333, 0.5, 0.4745], ["N", 0.5, 0.8333, 0.4745], ["N", 0.5, 0.3333, 0.4745], ["N", 0.6667, 0.6667, 0.4745], ["N", 0.8333, 1.0, 0.4745], ["N", 0.6667, 0.1667, 0.4745], ["N", 0.8333, 0.5, 0.4745], ["N", 0.0, 0.8333, 0.4745], ["N", 1.0, 0.3333, 0.4745], ["Ga", 0.1667, 0.6667, 0.4327], ["Ga", 0.3333, 1.0, 0.4327], ["Ga", 0.1667, 0.1667, 0.4327], ["Ga", 0.3333, 0.5, 0.4327], ["Ga", 0.5, 0.8333, 0.4327], ["Ga", 0.5, 0.3333, 0.4327], ["Ga", 0.6667, 0.6667, 0.4327], ["Ga", 0.8333, 1.0, 0.4327], ["Ga", 0.6667, 0.1667, 0.4327], ["Ga", 0.8333, 0.5, 0.4327], ["Ga", 0.0, 0.8333, 0.4327], ["Ga", 1.0, 0.3333, 0.4327], ["N", 0.0, 0.5, 0.419], ["N", 0.1667, 0.8333, 0.419], ["N", 0.0, 0.0, 0.419], ["N", 0.1667, 0.3333, 0.419], ["N", 0.3333, 0.6667, 0.419], ["N", 0.3333, 0.1667, 0.419], ["N", 0.5, 0.5, 0.419], ["N", 0.6667, 0.8333, 0.419], ["N", 0.5, 0.0, 0.419], ["N", 0.6667, 0.3333, 0.419], ["N", 0.8333, 0.6667, 0.419], ["N", 0.8333, 0.1667, 0.419], ["Ga", 0.0, 0.5, 0.3773], ["Ga", 0.1667, 0.8333, 0.3773], ["Ga", 0.0, 0.0, 0.3773], ["Ga", 0.1667, 0.3333, 0.3773], ["Ga", 0.3333, 0.6667, 0.3773], ["Ga", 0.3333, 0.1667, 0.3773], ["Ga", 0.5, 0.5, 0.3773], ["Ga", 0.6667, 0.8333, 0.3773], ["Ga", 0.5, 0.0, 0.3773], ["Ga", 0.6667, 0.3333, 0.3773], ["Ga", 0.8333, 0.6667, 0.3773], ["Ga", 0.8333, 0.1667, 0.3773], ["N", 0.1667, 0.6667, 0.3636], ["N", 0.3333, 1.0, 0.3636], ["N", 0.1667, 0.1667, 0.3636], ["N", 0.3333, 0.5, 0.3636], ["N", 0.5, 0.8333, 0.3636], ["N", 0.5, 0.3333, 0.3636], ["N", 0.6667, 0.6667, 0.3636], ["N", 0.8333, 1.0, 0.3636], ["N", 0.6667, 0.1667, 0.3636], ["N", 0.8333, 0.5, 0.3636], ["N", 0.0, 0.8333, 0.3636], ["N", 1.0, 0.3333, 0.3636], ["H", 0.3333, 1.0, 0.3418], ["H", 0.1667, 0.1667, 0.3418], ["H", 0.3333, 0.5, 0.3418], ["H", 0.5, 0.8333, 0.3418], ["H", 0.6667, 0.6667, 0.3418], ["H", 0.6667, 0.1667, 0.3418], ["H", 0.8333, 0.5, 0.3418], ["H", 0.0, 0.8333, 0.3418], ["H", 1.0, 0.3333, 0.3418], ["Ga", 0.9968, 0.5023, 0.9978], ["Ga", 0.1742, 0.837, 0.0008], ["Ga", 0.9987, 0.0085, 0.0009], ["Ga", 0.1645, 0.3301, 0.0057], ["Ga", 0.3353, 0.6665, 0.0041], ["Ga", 0.3271, 0.1656, 0.0008], ["Ga", 0.5116, 0.511, 0.9989], ["Ga", 0.6767, 0.8414, 0.9989], ["Ga", 0.4999, 0.0023, 0.9991], ["Ga", 0.6404, 0.3136, 0.9927], ["Ga", 0.8401, 0.6688, 0.9993], ["Ga", 0.8284, 0.1667, 0.9988], ["N", 0.164, 0.6623, 0.0142], ["N", 0.3356, 0.0026, 0.015], ["N", 0.1671, 0.1681, 0.0162], ["N", 0.3356, 0.4984, 0.0137], ["N", 0.5034, 0.8352, 0.0125], ["N", 0.4958, 0.3372, 0.0129], ["N", 0.6771, 0.6747, 0.0139], ["N", 0.8339, 0.0064, 0.0153], ["N", 0.6655, 0.1682, 0.0132], ["N", 0.8272, 0.4932, 0.0107], ["N", 0.0059, 0.8398, 0.0125], ["N", 0.9989, 0.3367, 0.0119], ["Ga", 0.1649, 0.6656, 0.0558], ["Ga", 0.3342, 0.0004, 0.0557], ["Ga", 0.1672, 0.1656, 0.0571], ["Ga", 0.3352, 0.4999, 0.0561], ["Ga", 0.5025, 0.836, 0.055], ["Ga", 0.5006, 0.3341, 0.0545], ["Ga", 0.6688, 0.6684, 0.0551], ["Ga", 0.833, 0.0008, 0.0558], ["Ga", 0.6663, 0.1678, 0.0545], ["Ga", 0.8305, 0.4973, 0.0536], ["Ga", 0.0005, 0.8339, 0.0547], ["Ga", 0.9977, 0.3336, 0.0552], ["N", 0.0, 0.5, 0.0691], ["N", 0.1667, 0.8333, 0.0691], ["N", 0.0, 0.0, 0.0691], ["N", 0.1667, 0.3333, 0.0691], ["N", 0.3333, 0.6667, 0.0691], ["N", 0.3333, 0.1667, 0.0691], ["N", 0.5, 0.5, 0.0691], ["N", 0.6667, 0.8333, 0.0691], ["N", 0.5, 0.0, 0.0691], ["N", 0.6667, 0.3333, 0.0691], ["N", 0.8333, 0.6667, 0.0691], ["N", 0.8333, 0.1667, 0.0691], ["Ga", 0.0, 0.5, 0.1109], ["Ga", 0.1667, 0.8333, 0.1109], ["Ga", 0.0, 0.0, 0.1109], ["Ga", 0.1667, 0.3333, 0.1109], ["Ga", 0.3333, 0.6667, 0.1109], ["Ga", 0.3333, 0.1667, 0.1109], ["Ga", 0.5, 0.5, 0.1109], ["Ga", 0.6667, 0.8333, 0.1109], ["Ga", 0.5, 0.0, 0.1109], ["Ga", 0.6667, 0.3333, 0.1109], ["Ga", 0.8333, 0.6667, 0.1109], ["Ga", 0.8333, 0.1667, 0.1109], ["N", 0.1667, 0.6667, 0.1246], ["N", 0.3333, 1.0, 0.1246], ["N", 0.1667, 0.1667, 0.1246], ["N", 0.3333, 0.5, 0.1246], ["N", 0.5, 0.8333, 0.1246], ["N", 0.5, 0.3333, 0.1246], ["N", 0.6667, 0.6667, 0.1246], ["N", 0.8333, 1.0, 0.1246], ["N", 0.6667, 0.1667, 0.1246], ["N", 0.8333, 0.5, 0.1246], ["N", 0.0, 0.8333, 0.1246], ["N", 1.0, 0.3333, 0.1246], ["Ga", 0.1667, 0.6667, 0.1664], ["Ga", 0.3333, 1.0, 0.1664], ["Ga", 0.1667, 0.1667, 0.1664], ["Ga", 0.3333, 0.5, 0.1664], ["Ga", 0.5, 0.8333, 0.1664], ["Ga", 0.5, 0.3333, 0.1664], ["Ga", 0.6667, 0.6667, 0.1664], ["Ga", 0.8333, 1.0, 0.1664], ["Ga", 0.6667, 0.1667, 0.1664], ["Ga", 0.8333, 0.5, 0.1664], ["Ga", 0.0, 0.8333, 0.1664], ["Ga", 1.0, 0.3333, 0.1664], ["N", 0.0, 0.5, 0.18], ["N", 0.1667, 0.8333, 0.18], ["N", 0.0, 0.0, 0.18], ["N", 0.1667, 0.3333, 0.18], ["N", 0.3333, 0.6667, 0.18], ["N", 0.3333, 0.1667, 0.18], ["N", 0.5, 0.5, 0.18], ["N", 0.6667, 0.8333, 0.18], ["N", 0.5, 0.0, 0.18], ["N", 0.6667, 0.3333, 0.18], ["N", 0.8333, 0.6667, 0.18], ["N", 0.8333, 0.1667, 0.18], ["Ga", 0.0, 0.5, 0.2218], ["Ga", 0.1667, 0.8333, 0.2218], ["Ga", 0.0, 0.0, 0.2218], ["Ga", 0.1667, 0.3333, 0.2218], ["Ga", 0.3333, 0.6667, 0.2218], ["Ga", 0.3333, 0.1667, 0.2218], ["Ga", 0.5, 0.5, 0.2218], ["Ga", 0.6667, 0.8333, 0.2218], ["Ga", 0.5, 0.0, 0.2218], ["Ga", 0.6667, 0.3333, 0.2218], ["Ga", 0.8333, 0.6667, 0.2218], ["Ga", 0.8333, 0.1667, 0.2218], ["N", 0.1667, 0.6667, 0.2355], ["N", 0.3333, 1.0, 0.2355], ["N", 0.1667, 0.1667, 0.2355], ["N", 0.3333, 0.5, 0.2355], ["N", 0.5, 0.8333, 0.2355], ["N", 0.5, 0.3333, 0.2355], ["N", 0.6667, 0.6667, 0.2355], ["N", 0.8333, 1.0, 0.2355], ["N", 0.6667, 0.1667, 0.2355], ["N", 0.8333, 0.5, 0.2355], ["N", 0.0, 0.8333, 0.2355], ["N", 1.0, 0.3333, 0.2355], ["H", 0.3333, 1.0, 0.2573], ["H", 0.1667, 0.1667, 0.2573], ["H", 0.3333, 0.5, 0.2573], ["H", 0.5, 0.8333, 0.2573], ["H", 0.6667, 0.6667, 0.2573], ["H", 0.6667, 0.1667, 0.2573], ["H", 0.8333, 0.5, 0.2573], ["H", 0.0, 0.8333, 0.2573], ["H", 1.0, 0.3333, 0.2573], ["O", 0.0095, 0.7964, 0.789], ["O", 0.6785, 0.167, 0.8796], ["O", 0.9858, 0.0084, 0.6413], ["Si", 0.0455, 0.8111, 0.8778], ["Si", 0.3217, 0.9631, 0.7387], ["O", 0.2777, 0.424, 0.9317], ["O", 0.0011, 0.7509, 0.846], ["O", 0.7097, 0.6182, 0.8396], ["N", 0.5339, 0.578, 0.9609], ["N", 0.4845, 0.1753, 0.9144], ["Si", 0.8579, 0.0396, 0.9471], ["Si", 0.371, 0.5944, 0.6922], ["O", 0.8474, 0.7365, 0.6351], ["O", 0.3053, 0.0736, 0.7579], ["Si", 0.4362, 0.6472, 0.7803], ["Si", 0.8693, 0.7345, 0.7688], ["Si", 0.0805, 0.7618, 0.8158], ["N", 0.2766, 0.5087, 0.7684], ["Si", 0.6854, 0.8208, 0.7424], ["N", 0.4637, 0.2035, 0.8073], ["O", 0.0244, 0.3052, 0.7374], ["O", 0.7688, 0.7324, 0.9199], ["O", 0.8233, 0.1559, 0.9596], ["O", 0.8081, 0.1897, 0.6346], ["Si", 0.3504, 0.5927, 0.8412], ["Si", 0.6642, 0.452, 0.8423], ["Si", 0.407, 0.0604, 0.83], ["N", 0.7985, 0.4158, 0.8409], ["O", 0.9821, 0.3531, 0.8397], ["O", 0.7736, 0.3849, 0.7271], ["Si", 0.7832, 0.694, 0.7066], ["Si", 0.5933, 0.4686, 0.7844], ["Si", 0.098, 0.5658, 0.6749], ["O", 0.1296, 0.2847, 0.6364], ["Si", 0.8337, 0.8554, 0.6516], ["Si", 0.9157, 0.7551, 0.9326], ["O", 0.4939, 0.0324, 0.9608], ["Si", 0.4677, 0.1582, 0.9505], ["O", 0.761, 0.3478, 0.6688], ["O", 0.7592, 0.8605, 0.8696], ["O", 0.4222, 0.7163, 0.7154], ["Al", 0.9141, 0.2224, 0.7726], ["O", 0.1754, 0.8618, 0.6342], ["O", 0.5541, 0.9395, 0.6801], ["Si", 0.905, 0.997, 0.8801], ["O", 0.3567, 0.0129, 0.6727], ["O", 0.7105, 0.9495, 0.7232], ["Si", 0.5405, 0.4564, 0.6745], ["N", 0.0191, 0.4705, 0.6445], ["O", 0.5057, 0.6946, 0.9199], ["O", 0.0082, 0.9313, 0.8819], ["N", 0.5425, 0.3602, 0.8154], ["O", 0.1468, 0.3603, 0.8838], ["O", 0.2752, 0.2648, 0.7854], ["O", 0.497, 0.9749, 0.8312], ["Si", 0.4663, 0.2655, 0.8859], ["O", 0.501, 0.6343, 0.856], ["O", 0.9628, 0.6866, 0.9046], ["N", 0.5599, 0.8053, 0.7667], ["Si", 0.4097, 0.1633, 0.6577], ["Si", 0.0414, 0.6903, 0.7244], ["O", 0.884, 0.4054, 0.8974], ["Si", 0.6641, 0.7354, 0.8472], ["N", 0.1232, 0.1897, 0.6908], ["Si", 0.1436, 0.0721, 0.9443], ["O", 0.8412, 0.8298, 0.6852], ["O", 0.4331, 0.4892, 0.6922], ["N", 0.3047, 0.1366, 0.9606], ["Si", 0.7115, 0.9009, 0.7892], ["O", 0.5119, 0.3473, 0.76], ["Si", 0.3837, 0.2161, 0.7765], ["N", 0.7064, 0.5383, 0.689], ["O", 0.217, 0.8115, 0.964], ["N", 0.8081, 0.8477, 0.7684], ["O", 0.2315, 0.7219, 0.6703], ["O", 0.0583, 0.9042, 0.9354], ["O", 0.8774, 0.6635, 0.9608], ["O", 0.5012, 0.1795, 0.6288], ["Si", 0.7996, 0.4548, 0.6958], ["N", 0.1991, 0.8238, 0.7254], ["O", 0.9886, 0.1325, 0.858], ["Si", 0.7566, 0.3388, 0.875], ["Si", 0.8794, 0.3128, 0.6571], ["Si", 0.0882, 0.3045, 0.8514], ["Al", 0.8461, 0.4642, 0.7594], ["Si", 0.2374, 0.3191, 0.9045], ["N", 0.7679, 0.5587, 0.7778], ["N", 0.9052, 0.7161, 0.7325], ["O", 0.7772, 0.0659, 0.7843], ["N", 0.6866, 0.8594, 0.6392], ["O", 0.4803, 0.2885, 0.6798], ["N", 0.7254, 0.8756, 0.9593], ["Si", 0.2935, 0.7783, 0.8886], ["Si", 0.5395, 0.8386, 0.6552], ["O", 0.8728, 0.0387, 0.9117], ["N", 0.2573, 0.8856, 0.818], ["N", 0.9787, 0.5842, 0.6942], ["N", 0.4212, 0.1206, 0.8639], ["O", 0.9275, 0.2698, 0.686], ["Si", 0.5119, 0.0756, 0.8889], ["Si", 0.201, 0.6762, 0.9493], ["O", 0.5241, 0.5667, 0.7884], ["O", 0.2677, 0.1554, 0.6426], ["N", 0.6303, 0.3913, 0.8768], ["O", 0.4783, 0.0046, 0.7342], ["Si", 0.9293, 0.4361, 0.8195], ["Al", 0.1497, 0.4963, 0.7418], ["Si", 0.1255, 0.1643, 0.6564], ["O", 0.0349, 0.5688, 0.7484], ["O", 0.4497, 0.912, 0.896], ["Si", 0.2934, 0.8687, 0.6545], ["O", 0.3172, 0.6359, 0.9627], ["N", 0.0172, 0.0807, 0.9635], ["O", 0.8768, 0.3609, 0.786], ["Al", 0.006, 0.5446, 0.9155], ["O", 0.04, 0.5375, 0.9551], ["O", 0.2056, 0.86, 0.883], ["Si", 0.362, 0.8146, 0.8274], ["Si", 0.6454, 0.7272, 0.94], ["Si", 0.2199, 0.3711, 0.7937], ["O", 0.3739, 0.341, 0.8876], ["O", 0.047, 0.598, 0.8119], ["Si", 0.0663, 0.293, 0.7023], ["O", 0.4295, 0.6712, 0.6604], ["O", 0.5354, 0.4793, 0.6402], ["O", 0.428, 0.8769, 0.634], ["O", 0.6849, 0.8345, 0.8201], ["N", 0.3872, 0.6937, 0.8108], ["Al", 0.5365, 0.9047, 0.7164], ["O", 0.6533, 0.6847, 0.7244], ["N", 0.1823, 0.4913, 0.6985], ["N", 0.2985, 0.7028, 0.8575], ["Si", 0.401, 0.5731, 0.9422], ["N", 0.2005, 0.657, 0.9139], ["O", 0.1617, 0.1604, 0.9151], ["O", 0.0551, 0.2661, 0.7933], ["N", 0.2425, 0.4161, 0.8309]]}, "definitions": "The barrier for holes is the channel's valence edge less the insulator's, and that for electrons is the insulator's conduction edge less the channel's. By our own rule, the glass's valence edge passes over one filled level for every 20 anions, which in oxides usually puts it 0.2 to 0.7 eV under the highest, and with nitrogen can put it further. Its conduction edge passes over up to as many empty levels that are spread over fewer than ten atoms.", "run_times": ["r²SCAN and HSE06 on the channel's crystal (4 atoms): 11 s on 16 vCPUs (Intel Xeon).", "melt, quench and vibrations of the glass with PET-MAD, 6 runs (121 atoms): 1,968 to 2,342 s each on 4 vCPUs (AMD EPYC).", "r²SCAN relaxation of the glass in the DFT code, 6 runs (121 atoms): 79 to 375 s each on 16 vCPUs (AMD EPYC, Intel Xeon).", "levels of the glass in the DFT code, once with HSE06 and twice with dielectric-dependent PBE0, 6 runs (121 atoms): 205 to 461 s each on 16 vCPUs (AMD EPYC, Intel Xeon).", "melt and quench of the insulator on the channel with PET-MAD, 10 runs (305 atoms): 994 to 2,190 s each on 16 vCPUs (AMD EPYC, Intel Xeon).", "r²SCAN relaxation of the stack in the DFT code, 10 runs (395 atoms): 376 to 1,124 s each on 16 vCPUs (AMD EPYC, Intel Xeon)."]}